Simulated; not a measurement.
{"formula": "C11H11N3O3", "space_group": "P2_1", "property": "spin–orbit splittings at the band edges", "method": {"name": "r²SCAN with spin–orbit coupling", "program": "dft", "known_error": "In our tests on 11 semiconductors with no atom heavier than tellurium, r²SCAN's split-off energies were typically 5% under the measured ones (in Carrier and Wei, arXiv:cond-mat/0403409), while its gaps are usually too narrow, and its spin splittings have had only one test against measurement (Sakano et al., arXiv:1205.3005)."}, "notes": ["The bands, and so the gap, were made self-consistent with spin–orbit coupling, with no atom moved.", "Coordinates of k are in the reciprocal axes of the conventional cell."], "caution": "The crystal's structure or ground state is in some doubt; see the notes after the results.", "structure": {"cell": {"a": 11.209, "b": 3.712, "c": 13.141, "beta": 112.87}, "sites": [["C", "2a", 0.0858, 0, 0.3661], ["C", "2a", 0.1297, 0.8406, 0.4686], ["C", "2a", 0.1544, 0.7286, 0.9915], ["C", "2a", 0.1739, 0.1074, 0.3188], ["C", "2a", 0.1756, 0.9818, 0.8382], ["C", "2a", 0.2624, 0.7929, 0.5277], ["C", "2a", 0.2861, 0.7802, 0.0578], ["C", "2a", 0.3059, 0.0502, 0.8982], ["C", "2a", 0.3077, 0.0562, 0.3801], ["C", "2a", 0.3515, 0.9055, 0.4838], ["C", "2a", 0.3613, 0.9538, 0.0082], ["H", "2a", -0.0169, 0.0435, 0.3215], ["H", "2a", 0.0284, 0.2802, 0.1758], ["H", "2a", 0.0627, 0.7544, 0.5048], ["H", "2a", 0.0902, 0.6023, 0.0251], ["H", "2a", 0.1287, 0.0525, 0.7519], ["H", "2a", 0.2777, 0.5473, 0.1957], ["H", "2a", 0.3612, 0.1815, 0.8572], ["H", "2a", 0.3752, 0.1365, 0.3435], ["H", "2a", 0.4266, 0.7376, 0.2138], ["H", "2a", 0.4538, 0.8695, 0.5314], ["H", "2a", 0.4623, 1.0123, 0.0573], ["O", "2a", 0.1364, 0.2562, 0.2206], ["O", "2a", 0.2268, 0.486, 0.6648], ["O", "2a", 0.4255, 0.5989, 0.6874], ["N", "2a", 0.1027, 0.827, 0.8857], ["N", "2a", 0.307, 0.6175, 0.6324], ["N", "2a", 0.3372, 0.6585, 0.163]], "relaxed_in": "r²SCAN+rVV10", "starting_structure": "a measured one from the Crystallography Open Database"}, "values": {"r²SCAN_gap_without_the_coupling_eV": 1.82, "r²SCAN_gap_with_the_coupling_eV": 1.82, "valence_top_at": "near k = (0.28, 0.03, −0.14)", "conduction_bottom_at": "Γ", "valence_spin_splitting_meV": 0, "conduction_spin_splitting_meV": 0, "conduction_spin_splitting_coefficient_α_eV_Å": "under 0.05"}, "ground_state": {"method": "r²SCAN+rVV10", "program": "dft", "energy_above_hull_meV_per_atom": 308, "magnetic_order": "none"}, "notes_on_the_results": {"notes": ["Without the coupling, neither edge is a threefold level that lies clear of the other bands, so no split-off energy is given.", "Spins at the valence edge: the band's two branches lie within 1 meV of each other. The edge lies 0.163 Å⁻¹ from Γ, where time reversal makes them meet, and 4.9 meV higher than the band there. That is more than the splitting, so the edge has been moved by something else, and no linear coefficient describes it.", "Spins at the conduction edge: the band's two branches lie within 1 meV of each other. Near Γ they have no splitting that is linear in k, or one with a coefficient under 0.05 eV Å.", "The remaining notes are on the crystal's structure and ground state.", "In our tests on crystals of molecules, so narrow a gap in r²SCAN+rVV10 was typically 25 to 40% narrower than HSE06's, which may itself be too narrow."]}, "run_times": {"this_property": ["r²SCAN single point, 2 runs (56 atoms): 9 s (18 k-points) and 16 s (84 k-points) on 16 vCPUs (AMD EPYC).", "r²SCAN single point with band energies, 2 runs (56 atoms, 18 k-points): 16 s (bands at 39 k-points) and 29 s (bands at 72 k-points) on 16 vCPUs (AMD EPYC).", "r²SCAN+SOC single point with band energies (56 atoms, 18 k-points, with a search for the band edges over many further k-points): 73 s on 16 vCPUs (AMD EPYC).", "Together these used 38 vCPU-minutes."]}}